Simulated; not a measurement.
{"formula": "Cs2LiGaBi2", "space_group": "Ibam", "property": "refractive index and optical absorption", "method": {"name": "r²SCAN+rVV10 by independent particles, moved to HSE06's gap, without excitons, local fields, phonons or spin–orbit coupling", "program": "dft", "known_error": "In our test on PbTe, whose gap spin–orbit coupling nearly closes, this method falsely made it a solar cell of 28% efficiency."}, "notes": ["If p, d or f levels of Bi form a band edge, spin–orbit coupling mixes them, which can brighten a weak or forbidden transition, though not one that parity forbids, and can shrink the spread between polarisations.", "The onsets share the error of HSE06's gap. In our tests on 56 compounds of Tl, Pb or Bi, HSE06 without spin–orbit coupling missed the measured gap by 0.5 eV on average, and was usually too wide.", "The remaining notes are on the crystal's structure and ground state.", "Without spin–orbit coupling, the gap in r²SCAN+rVV10 of a compound of Pb, Bi or Po can be far wider than the real one, as it is in PbTe and Bi₂Te₃.", "With spin–orbit coupling a gap in r²SCAN+rVV10 is usually too narrow, so it needn't be nearer the real one than the gap without."], "caution": "Some of these results are doubtful; see the notes after them.", "values": {"refractive_index_at_long_wavelengths": 3.16, "electronic_permittivity": 9.97, "refractive_index_at_589_nm": 4.04, "refractive_index_at_589_nm_by_polarisation": {"along a": 4.34, "along b": 3.53, "along c": 4.21}, "birefringence_at_long_wavelengths": 0.422, "birefringence_at_589_nm": 0.807, "abbe_number": null, "onset_of_direct_absorption_at_1_per_μm_eV": 1.2, "onset_above_band_gap_eV": 0.42, "onset_of_direct_absorption_at_10_per_μm_eV": 1.69, "direct_absorption_at_589_nm_per_μm": 25, "efficiency_of_an_ideal_solar_cell_0.5_μm_thick_by_direct_absorption_percent": 18.8}, "structure": {"cell": {"a": 7.124, "b": 17.186, "c": 7.106}, "sites": [["Cs", "8j", 0.2361, 0.1694, 0], ["Li", "4a", 0, 0, 0.25], ["Ga", "4b", 0.5, 0, 0.25], ["Bi", "8j", 0.226, 0.4129, 0]], "relaxed_in": "r²SCAN+rVV10", "starting_structure": "a calculated one from the Alexandria database"}, "ground_state": {"method": "r²SCAN+rVV10", "program": "dft", "energy_above_hull_meV_per_atom": 0, "magnetic_order": "none"}, "notes_on_the_results": {"notes": ["Spin–orbit coupling takes much of HSE06's gap, so this spectrum, which lacks it, may be far from the real one.", "Every transition is moved up by 0.23 eV, which makes the least direct gap 0.88 eV, as in HSE06. The band gap in HSE06 is 0.79 eV, and without phonons nothing is absorbed between the two.", "The transition across r²SCAN+rVV10's least direct gap, at Γ, is forbidden or nearly so: its Kane energy 2|p|²/m is under 0.01 eV. The first transition at that point whose mean Kane energy is 1 eV or more lies 0.26 eV higher.", "Direct absorption that is under 1 per μm, but can still matter in a thick piece, begins at the least direct gap of 0.88 eV.", "Some polarisation reaches 1 per μm at 1.16 eV, and at 1.27 eV all of them do, a spread of 0.10 eV. By axis, it is first reached at 1.16 eV along a, 1.27 eV along b and 1.21 eV along c.", "Up to 8 eV, the mean ε₂, smoothed by 0.1 eV, has a peak of 14 at 3.5 eV.", "Light of 589 nm lies above the direct gap, so the index there is the real part of a complex one, which we haven't tested and which can change fast with the wavelength. The mean index doesn't rise from 656 nm to 486, where it is 3.75 and 3.35, so it has no Abbe number.", "Sunlight (AM1.5G) offers 55.3 mA/cm² above the band gap of 0.79 eV, of which a film 500 nm thick on a mirror, with no reflection at its front, absorbs 41.1 by direct transitions. With only the radiative loss of a perfect absorber with that gap, a film's efficiency would be 18.8%.", "Spin–orbit coupling, which is left out, narrows the least direct gap by 0.61 eV, and may move the onsets by as much. A solar cell's efficiency could be far from this one.", "Spin–orbit coupling may invert these bands, which would make this spectrum's edge false.", "The remaining notes are on the crystal's structure and ground state.", "Spin–orbit coupling takes the ground state's density of states at the Fermi level from 0.00 to 0.02 per eV per atom."]}, "run_times": {"this_property": ["HSE06 single point with band energies (12 atoms, 32 k-points, bands at 5 k-points): 25 s on 16 vCPUs (AMD EPYC).", "r²SCAN+rVV10 single point with independent-particle optics (12 atoms, 75 k-points, 138 bands, k·p interpolation between the k-points): 2.8 min on 4 vCPUs (Intel Xeon).", "r²SCAN+rVV10 single point with independent-particle optics (12 atoms, 75 k-points, 1 k-point for the optics, 21 empty bands): 77 s on 4 vCPUs (Intel Xeon).", "Together these used 23 vCPU-minutes."]}}